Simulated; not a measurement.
{"formula": "NiPt3", "space_group": "Pm-3m", "property": "dilute substitutional solute", "of": {"solute": "Sn"}, "method": {"name": "r²SCAN supercell, relaxed in a fixed cell and corrected for its strain", "program": "dft", "known_error": "In pure non-magnetic metals, plain r²SCAN missed 22 measured heats of solution by 0.13 eV on average and up to 0.5, 32 changes of volume by 0.6 Å³ and up to 3.8, with transition metals' the worst, and 18 bindings with a vacancy by 0.07 eV and up to 0.2, and all three heats at saturation were 0.3 to 0.7 eV too high; no compound was checked; no magnet was checked in this functional."}, "notes": ["One atom of Sn took the place of one of Ni or Pt in an antiferromagnetic supercell of 48 atoms that repeats every 9.4 Å, and the atoms were relaxed in the fixed cell. Each of two unlike sites was calculated.", "The values leave out spin–orbit coupling.", "The remaining notes are on the crystal's structure and ground state.", "r²SCAN can give a metal moments that are too large, or that the real one lacks, and can choose the wrong order."], "structure": {"cell": {"a": 3.851}, "sites": [["Ni", "1a", 0, 0, 0], ["Pt", "3c", 0, 0.5, 0.5]], "relaxed_in": "r²SCAN", "starting_structure": "a calculated one from the Materials Project"}, "values": {"replaces": "Ni", "heat_of_solution_from_its_element_eV": -0.98, "chemical_potential_of_the_replaced_atom_for_that_heat_from_its_element_eV": -0.31, "heat_of_solution_at_saturation_eV": 0.5, "change_of_volume_Å3_per_solute_atom": 8.4}, "ground_state": {"method": "r²SCAN", "program": "dft", "energy_above_hull_meV_per_atom": 13, "magnetic_order": "antiferromagnetic"}, "notes_on_the_results": {"notes": ["Its heat of solution on Ni is −0.98 eV, counted from grey Sn (space group Fd-3m), so dissolving it gives off heat. That is for the growth of the host that favours the solute most, with a chemical potential, counted from the element at 0 K, of −0.31 eV for Ni, in equilibrium with solid NiPt₂ from Alexandria and solid Ni₂Pt₇ from Alexandria. The heat would be −0.78 eV on Pt, in the growth that favours each. At saturation the heat on Ni is 0.50 eV, with chemical potentials, counted from the elements at 0 K, of −1.48 eV for Sn and −0.31 eV for Ni, in equilibrium with solid NiPt₂ from Alexandria, solid Ni₂Pt₇ from Alexandria and solid Pt₃Sn from the Materials Project. That heat depends on how stable solid NiPt₂ and solid Ni₂Pt₇ really are, for which only a predicted structure was used. The higher the heat at saturation, the less dissolves. r²SCAN puts grey tin about 0.1 eV too low beside the metal, which raises a heat that is counted from it.", "With the Sn on Ni, relaxing moves the nearest atoms: 12 Pt by 0.05 Å outwards on average. The Sn stays on the site, and as nearest neighbours has 12 Pt at 2.77 to 2.80 Å. By the cell's stress and the host's bulk modulus, each atom of Sn would swell the crystal by 8.4 Å³, or 59% of a mean atom's volume. For the fixed cell's strain, 0.05 eV has been taken off its energy there. The Sn itself has next to no moment. The cell has a net moment of 1.96 μB.", "On Pt the Sn would change the volume by +3.6 Å³, and has 8 Pt at 2.69 to 2.73 Å and 4 Ni at 2.78 Å.", "No site between the atoms was calculated. Each cell was relaxed again after the Sn had been pushed 0.3 Å off its place, so that no symmetry could hold it. That gained no more than 0.02 eV. A lower form may still have been missed. Zero-point motion and the entropy of vibrations are left out.", "The remaining notes are on the crystal's structure and ground state.", "Another structure of this formula, one built by analogy with a form of CoPt₃, in space group R-3m, lies 10 meV per atom below the crystal."]}, "run_times": {"this_property": ["Choice of a supercell: 3 s on 16 vCPUs (AMD EPYC).", "r²SCAN single point, 3 runs (8 atoms, 1,296 k-points, spin-polarised): 2.0 to 4.1 min each on 4 vCPUs (AMD EPYC), summing to 9.6 min.", "r²SCAN single point, 3 runs (48 atoms, 6×6×6 k-mesh, spin-polarised): 9.4 to 18 min each on 16 vCPUs (AMD EPYC), summing to 38 min.", "r²SCAN relaxation in a fixed cell, 6 runs (48 atoms, 3×3×3 k-mesh, spin-polarised): from 1.8 min (4 steps) to 8.1 min (6 steps) on 16 vCPUs (AMD EPYC), summing to 25 min.", "Together these used 18 vCPU-hours.", "Its runs, timed or not, include those on the perfect crystal, but not any shared ones behind its elements' energies and its competing phases."]}}